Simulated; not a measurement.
{"formula": "GdZn2", "space_group": "Imma", "property": "plasma frequency and Fermi velocity", "method": {"name": "r²SCAN", "program": "The DFT code and BoltzTraP2 26.3.1", "known_error": "In our tests on 28 metals, its plasma frequencies missed the measured ones by 13% in the median and were mostly too high, most of all in the magnets Fe and FeSn, at 1.7 and 2.6 times the measured."}, "notes": ["BoltzTraP2 interpolated the bands from 698 irreducible k-points. The sums over the Fermi surface are at 300 K, without spin–orbit coupling. The plasma frequency is Drude's, unscreened. All electrons are taken to have one mean free path λ, which isn't calculated. Correlations that make electrons heavier are left out.", "These are the figures of the magnetic order that is given, and can change much with that order.", "The remaining notes are on the crystal's structure and ground state.", "r²SCAN can choose the wrong magnetic order in a metal."], "values": {"plasma_frequency_eV": 3.81, "rms_fermi_velocity_1e5_m_per_s": 3.99, "resistivity_times_mean_free_path_1e-16_ohm_m2": 15.1, "lowest_plasma_frequency_eV": 3.51, "highest_plasma_frequency_eV": 4.08, "resistivity_times_mean_free_path_along_best_axis_1e-16_ohm_m2": 14.0, "resistivity_times_mean_free_path_along_worst_axis_1e-16_ohm_m2": 16.0, "spin_polarisation_of_current_percent": 10}, "structure": {"cell": {"a": 4.45, "b": 7.131, "c": 7.607}, "sites": [["Gd", "4e", 0, 0.25, 0.0319], ["Zn", "8h", 0, 0.044, 0.6657]], "relaxed_in": "r²SCAN", "starting_structure": "a calculated one from the Materials Project"}, "ground_state": {"method": "r²SCAN", "program": "dft", "energy_above_hull_meV_per_atom": 0, "magnetic_order": "ferromagnetic"}, "notes_on_the_results": {"notes": ["The plasma frequency is 4.08 eV along c, 3.83 along a and 3.51 along b, with a root mean square of 3.81.", "The resistivity times λ is 14.0 × 10⁻¹⁶ Ω m² along c, 15.5 along a and 16.0 along b, with a harmonic mean of 15.1.", "The mean plasma frequency is 2.83 eV for the majority spin and 2.56 eV for the minority spin, which add in squares. In these sums the two spins have 0.41 and 0.29 states per eV and atom, with root-mean-square velocities of 3.85 and 4.16 × 10⁵ m/s. With one relaxation time, the current's spin polarisation is 10%, in favour of the majority spin."]}, "run_times": {"this_property": ["r²SCAN single point with band energies, 6 runs (6 atoms, 768 k-points, spin-polarised): from 13 s (bands at 106 k-points) to 23 s (bands at 320 k-points) on 16 vCPUs (AMD EPYC), summing to 1.9 min.", "BoltzTraP2, band interpolation and Boltzmann transport, 3 runs (6 atoms, 9 bands): from 7 s (317 irreducible k-points) to 10 s (698 irreducible k-points) on 4 vCPUs (AMD EPYC), summing to 25 s.", "Together these used 31 vCPU-minutes."]}}